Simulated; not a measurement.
{"formula": "AgHfGeO5", "space_group": "C2/c", "property": "Bader charges", "method": {"name": "r²SCAN, with Bader's analysis of the density", "program": "our DFT code", "known_error": "In our tests on over 100 crystals, our DFT code's and VASP's mean charges of an element differed by 0.01 e in the median, and by about 0.3 e at most, in perchlorates, where our DFT code's match a calculation with all the electrons."}, "notes": ["Sites are numbered by element in the order of the structure's list, and are given only where an element's atoms differ by 0.05 e or more.", "A Bader charge is not an oxidation state: in a salt it's usually smaller, and in an alloy it also counts how the atoms share the space.", "Our own script averages the atoms' charges, and gives any maximum of the density on a bond between two like atoms of a non-metal or metalloid to those atoms.", "The values leave out spin–orbit coupling.", "The remaining notes are on the crystal's structure and ground state.", "r²SCAN can choose the wrong magnetic order, or give one to a crystal that really has none."], "caution": "The crystal's structure or ground state is in some doubt; see the notes after the results.", "values": {"mean_charges_e": {"Ag": 1.04, "Hf": 2.77, "Ge": 2.49, "O": -1.26}, "charges_of_unlike_sites_e": {"O1": -1.2, "O2": -1.25, "O3": -1.3}, "mean_basin_volumes_Å3": {"Ag": 17.0, "Hf": 9.8, "Ge": 7.7, "O": 14.0}}, "structure": {"cell": {"a": 6.477, "b": 9.158, "c": 7.646, "beta": 113.1}, "sites": [["Ag", "4e", 0, 0.3193, 0.25], ["Hf", "4a", 0, 0, 0], ["Ge", "4e", 0, 0.6877, 0.25], ["O", "4e", 0, 0.0873, 0.25], ["O", "8f", 0.1389, 0.1931, 0.6484], ["O", "8f", 0.1788, 0.4238, 0.9279]], "relaxed_in": "r²SCAN", "starting_structure": "a calculated one from the Alexandria database"}, "ground_state": {"method": "r²SCAN", "program": "our DFT code", "energy_above_hull_meV_per_atom": 91, "magnetic_order": "antiferromagnetic"}, "notes_on_the_results": {"notes": ["The remaining notes are on the crystal's structure and ground state.", "Without a U, the gap in r²SCAN of a compound with moments on an open d shell can be several times too narrow."]}, "run_times": {"this_property": ["Our DFT code, r²SCAN single point with Bader charges (32 atoms, 96 k-points, spin-polarised): 1.8 min on 16 vCPUs (AMD EPYC)."]}}